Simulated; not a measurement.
{"formula": "Nb2AuB2", "space_group": "Cmmm", "property": "optical response and colour of a metal", "method": {"name": "r²SCAN", "program": "dft", "known_error": "In our tests on 21 metals, its reflectance near 633 nm missed the measured one by 4 percentage points in the median, but by 19 to 28 in copper, TiN and AuAl₂, and in an earlier test by 38 in VN."}, "notes": ["The spectrum is that of independent particles, without local fields or spin–orbit coupling. The free electrons' damping isn't calculated, but taken as 0.1 eV. The transitions between bands are smeared by 0.1 eV, and their lifetimes, which would smooth peaks and dips, are left out.", "A reflectance is a flat surface's at normal incidence, and the colour is that of its mirror reflection in daylight. They and ε are means over polarisations. The film is free-standing and has that mean ε, and the sunlight is AM1.5G. The sphere is far smaller than the wavelength, and a value for a range is a mean over photon energy.", "r²SCAN puts the filled d bands of Au too high, so any transitions from them begin too low, in a true metal by some tenths of an eV.", "The lowest plasmon is taken as the first energy at which ε₁ rises through zero with an ε₂ under 2, or under 5 if that zero is sharp. The strongest peak of energy loss can lie far higher. Over 8 eV ε₁ often grazes zero, so the plasmon can be many eV wide, and another zero could have counted. Its energy hasn't been tested against measurement."], "structure": {"cell": {"a": 3.051, "b": 12.744, "c": 3.272}, "sites": [["Nb", "4i", 0, 0.1472, 0], ["Au", "2c", 0.5, 0, 0.5], ["B", "4j", 0, 0.2815, 0.5]], "relaxed_in": "r²SCAN", "starting_structure": "a calculated one from the Open Quantum Materials Database"}, "values": {"unscreened_plasma_energy_of_free_electrons_eV": 4.34, "least_unscreened_plasma_energy_over_polarisations_eV": 3.03, "polarisation_of_plasmon_and_onset": "along a", "lowest_plasmon_eV": 18.71, "interband_onset_eV": null, "reflectance_percent": {"450 nm": 45, "550 nm": 48, "633 nm": 51, "650 nm": 51}, "permittivity_at_633_nm": {"ε1": 3.5, "ε2": 20}, "interband_ε2": {"0.5 eV": 32, "0.75 eV": 35, "1 eV": 29, "1.25 eV": 27, "1.5 eV": 24, "2 eV": 19, "3 eV": 14, "5 eV": 11}, "colour_CIELAB": {"L*": 75, "a*": 1, "b*": 3, "C*": 3}, "sunlight_absorbed_by_an_opaque_piece_percent": 46, "daylight_through_a_10_nm_film_percent": 25, "width_of_hyperbolic_range_eV": 0.0, "absorption_of_a_small_sphere_in_water_um2_per_um3": {"400 to 700 nm": 13, "700 to 1350 nm": 5.2}, "mean_interband_ε2_from_800_to_2500_nm": 30}, "ground_state": {"method": "r²SCAN", "program": "dft", "energy_above_hull_meV_per_atom": 89, "magnetic_order": "none"}, "notes_on_the_results": {"notes": ["The free electrons' plasma energy is 4.34 eV (5.0 along a, 3.0 along b and 4.7 along c). The plasmon is given for light polarised along a, where the crystal conducts best. That polarisation's ε₁ first rises through zero at 1.07 eV, but with an ε₂ of 27 that is too damped to count as a plasmon. The lowest zero that is sharp, or has little loss, is the plasmon at 18.71 eV.", "For light polarised along a, the ε₂ of the transitions between bands is already over 1 at 0.3 eV, the lowest energy that is looked at, so no onset is given. A clear window, in which it stays under 1 just above the plasmon, is looked for only where the plasmon lies under 5 eV.", "At 633 nm, depending on the polarisation, it reflects 53% along a, 50% along b and 50% along c, a contrast of 3 points.", "The absorption of a small sphere of it in water has no strong, clear peak between 0.5 and 5 eV, but rises to 43 μm² per μm³ by 5 eV. The sphere's plasmon needs ε₁ near −3.5 and a small ε₂.", "From 4.61 eV to 5.63 eV, ε₁ is negative for one polarisation and positive for another, and that is the widest of several such stretches. But to count as hyperbolic it has to be larger in size than ε₂ in both, and no such range is 0.05 eV wide. Within that stretch it comes nearest at 5.08 eV, where ε is −2.9 + 9.9i along a, 3.2 + 11i along b and 0.35 + 11i along c."]}, "run_times": {"this_property": ["r²SCAN single point with independent-particle optics (5 atoms, 1,080 k-points, 540-point k-mesh for the optics, 58 bands, k·p interpolation between the k-points): 43 s on 4 vCPUs (Intel Xeon)."]}}